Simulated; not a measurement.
{"formula": "Ba2LaIrO6", "space_group": "Fm-3m", "property": "band gap", "method": {"name": "HSE06, without phonons or spin–orbit coupling", "program": "dft", "known_error": "In our one test on a magnet of a 4d or 5d metal HSE06's gap was about 2 eV wider than the measured one, and in 44 magnetic insulators of 3d metals it missed by 0.7 eV on average."}, "notes": ["The least direct gap is taken within one spin.", "HSE06's band edges were sought on its k-mesh, at points where the ground state's bands lie at or near their edges, and where its own levels pointed to a narrower gap. So a place that symmetry doesn't fix is usually taken from those bands, and is only rough.", "HSE06 with spin–orbit coupling isn't set up here for magnets.", "Spin–orbit coupling, which is left out, may change this gap.", "Coordinates of k are in the reciprocal axes of the conventional cell.", "The remaining notes are on the crystal's structure and ground state.", "Without a U, r²SCAN can turn an insulating oxide or halide with moments into a metal.", "The magnetic orders were compared without spin–orbit coupling, which is strong on Ir, and can change which is lowest.", "r²SCAN can give a metal moments that are too large, or that the real one lacks, and can choose the wrong order."], "caution": "Some of these results are doubtful; see the notes after them.", "structure": {"cell": {"a": 8.583}, "sites": [["Ba", "8c", 0.25, 0.25, 0.25], ["La", "4a", 0, 0, 0], ["Ir", "4b", 0.5, 0.5, 0.5], ["O", "24e", 0.2718, 0, 0]], "relaxed_in": "r²SCAN", "starting_structure": "a calculated one from the Materials Project"}, "values": {"band_gap_eV": 0.92, "gap_type": "indirect", "valence_top_at": "near k = (0.6, 0.6, 0.2)", "conduction_bottom_at": "Γ", "least_direct_gap_eV": 1.31, "least_direct_gap_at": "near k = (0.4, 0.4, 0)", "band_gap_with_spin_orbit_eV": null}, "ground_state": {"method": "r²SCAN", "program": "dft", "energy_above_hull_meV_per_atom": 0, "band_gap_eV": 0.0, "band_gap_with_spin_orbit_eV": 0.0, "magnetic_order": "ferromagnetic"}, "notes_on_the_results": {"notes": ["Both edges belong to the minority spin.", "HSE06's state is the lower of two that were found with the d or f orbitals filled differently, by 23 meV per atom.", "HSE06 can hold up moments and open a false gap in a compound of a 4d or 5d metal that is really a metal, as many ruthenates and molybdates are.", "The structure was relaxed as a metal's, since r²SCAN leaves it no gap.", "The remaining notes are on the crystal's structure and ground state.", "The Ir ions lie on a symmetry axis and, by a rough count from the net moment, may have their d level partly filled. Uniform strains that split it led to no clearly lower state, but no run started from a Jahn–Teller distortion that alternates from ion to ion. So r²SCAN could have missed a gap that needs such a distortion, or an order of the orbitals or charges.", "Spin–orbit coupling takes the ground state's density of states at the Fermi level from 0.33 to 0.26 per eV per atom.", "By the formula's charges, its Ir has four 5d electrons, and in an octahedron spin–orbit coupling usually leaves such an ion with no moment (J = 0). So the real crystal may well have no moments on Ir, and no order of them. In our tests K₂OsBr₆ and Ba₂YIrO₆ kept their moments even with the coupling, though both are really non-magnetic (Warzanowski et al., doi:10.1103/PhysRevB.108.125120, 2023; and Hammerath et al., arXiv:1707.06027, 2017)."]}, "run_times": {"this_property": ["HSE06 single point with band energies, 2 runs (10 atoms, 5×5×5 k-mesh, bands at 7 k-points, spin-polarised): 3.4 to 3.6 min each on 16 vCPUs (AMD EPYC).", "PBEsol+U single point, 3 runs (10 atoms, 16 k-points, spin-polarised): 4 to 16 s each on 4 vCPUs (AMD EPYC), summing to 25 s.", "PBEsol+U search for the lowest filling of the orbitals (10 atoms, 16 k-points, spin-polarised, light settings): 36 s on 4 vCPUs (AMD EPYC).", "PBEsol+U single point (10 atoms, 16 k-points, spin-polarised): 7 s on 4 vCPUs (AMD EPYC).", "Together these used 2.0 vCPU-hours."]}}